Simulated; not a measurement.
{"formula": "Ba4Nb3VO12", "space_group": "Im-3m", "property": "relaxed structure and formation energy", "method": {"name": "r²SCAN+U (U = 1 eV on V)", "program": "dft", "known_error": "On oxides and halides with a U in our tests, it missed measured formation enthalpies by 0.03 eV per atom and volumes by 1% on average. Its competing phases and elements may have used any of our builds. Put on one zero, their energies agreed within 0.13 meV per atom in nine of ten, but about one magnetic run in fifty ended in another state."}, "notes": ["A learned potential took the relaxation's first steps, and DFT finished it. No distortion of lower symmetry was looked for, except any that an order of spins or orbitals brings, so the crystal may be unstable against one.", "The hull is built from a list of measured and predicted phases of these elements, in the same method. Most of those were relaxed by a learned potential and then loosely by DFT, which in a few left the potential's cell as it was.", "The energies of the metals with a U, and of O₂, F₂ and Cl₂, each have a shift that is fitted to measured formation enthalpies.", "The states at the Fermi level are averaged over about 0.1 eV.", "A label such as O1 counts that element's sites, in the structure's order.", "The formation energy is relative to bcc Ba, bcc Nb, V's fitted energy and O₂'s fitted energy.", "Our list of phases has no other structure of this formula, so none was compared.", "r²SCAN+U can choose the wrong magnetic order, or give one to a crystal that really has none."], "caution": "Some of these results are doubtful; see the notes after them.", "values": {"formation_energy_eV_per_atom": -3.195, "energy_above_hull_meV_per_atom": 15, "band_gap_eV": 0.0, "states_at_fermi_level_per_eV_per_atom": 0.15, "unenhanced_sommerfeld_coefficient_mJ_per_K2_per_mol_of_atoms": 0.36, "density_g_per_cm3": 6.5, "volume_Å3_per_atom": 13.67, "magnetic_order": "ferromagnetic", "kind_of_order_is_decided_in_this_method": false, "net_moment_μB_per_formula_unit": 2.0, "dimensions_of_bonding": 3, "is_polar": false, "nearest_neighbours_Å": {"Nb–O": 1.98, "V–O": 2.11, "Ba–O": 2.89}, "neighbours": {"Ba": "12 O at 2.89 Å [BaO₁₂ cuboctahedron]", "Nb": "6 O (2 at 1.98 and 4 at 2.04 Å) [NbO₆ octahedron]", "V": "6 O at 2.11 Å [VO₆ octahedron]", "O1": "2 Nb at 2.04 Å (180° apart) and 4 Ba at 2.89 Å", "O2": "1 Nb at 1.98 Å, 1 V at 2.11 Å (Nb–O–V 180°) and 4 Ba at 2.89 Å"}, "shortest_distances_of_other_pairs_Å": {"Ba–Nb": 3.54, "Ba–V": 3.54}, "lowest_mixture_of_other_formulas": [{"formula": "Ba3Nb2VO9", "space_group": "P-3m1", "share_of_atoms": 0.75, "formation_energy_eV_per_atom": -3.213, "structure_is_from": "Alexandria"}, {"formula": "BaNbO3", "space_group": "Pm-3m", "share_of_atoms": 0.25, "formation_energy_eV_per_atom": -3.205, "structure_is_from": "the Materials Project"}], "energy_above_that_mixture_meV_per_atom": 15}, "structure": {"cell": {"a": 8.178}, "sites": [["Ba", "8c", 0.25, 0.25, 0.25], ["Nb", "6b", 0, 0.5, 0.5], ["V", "2a", 0, 0, 0], ["O", "12d", 0.25, 0, 0.5], ["O", "12e", 0.2583, 0, 0]], "relaxed_in": "r²SCAN+U (U = 1 eV on V)", "before_relaxation": {"source": "a calculated one from the Alexandria database", "space_group": "Im-3m", "cell": {"a": 8.293}, "sites": [["Ba", "8c", 0.25, 0.25, 0.25], ["Nb", "6b", 0, 0.5, 0.5], ["V", "2a", 0, 0, 0], ["O", "12d", 0.25, 0, 0.5], ["O", "12e", 0.2582, 0, 0]]}}, "notes_on_the_results": {"notes": ["Through its 12 O, Ba shares faces with 6 Ba, 6 Nb and 2 V, and corners with 12 Ba. Through its 6 O, Nb shares faces with 8 Ba, and corners with 4 Nb (Nb–O–Nb 180°) and 2 V. Through its 6 O, V shares faces with 8 Ba, and corners with 6 Nb.", "The relaxed crystal is itself among the listed phases, one from Alexandria.", "The magnetic order is undecided, since the lowest states are too close to rank with confidence.", "The V ions lie on a symmetry axis and, by a rough count from the net moment, may have their d level partly filled. Uniform strains that split it led to no clearly lower state, but no run started from a Jahn–Teller distortion that alternates from ion to ion. So r²SCAN+U could have missed a gap that needs such a distortion, or an order of the orbitals or charges.", "Occupations of the d shells' natural orbitals, out of 1 for each spin, with U = 1 eV on V: V, majority 0.88 × 3, 0.18 × 2 and minority 0.15 × 2, 0.07 × 3.", "The electrons with a U may settle in several states, and this is the lowest that a search found in this cell.", "The crystal comes out as a metal with its U, which suits insulators: a U favours moments, and an order of charges or orbitals that would open a gap can be missed."]}, "run_times": {"relaxation_and_ground_state": ["The learned potential PET-OMat, first guess at the structure, which DFT may not use (20 atoms): 11 s on 4 vCPUs (AMD EPYC).", "r²SCAN+U single point, 17 runs (20 atoms): from 9 s (5×5×5 k-mesh, light settings) to 28 s (108 k-points, spin-polarised, light settings) on 4 vCPUs (AMD EPYC), summing to 5.0 min.", "r²SCAN+U single point, 7 runs (spin-polarised): from 14 s (40 atoms, 54 k-points, light settings) to 3.0 min (80 atoms, 128 k-points) on 16 vCPUs (AMD EPYC), summing to 6.1 min.", "r²SCAN+U search for the lowest filling of the orbitals, 2 runs (20 atoms, 2×2×2 k-mesh, spin-polarised, light settings): 8 to 9 s each on 4 vCPUs (AMD EPYC).", "r²SCAN+U relaxation, 4 runs (spin-polarised): from 20 s (20 atoms, 6×6×6 k-mesh, 5 steps) to 3.0 min (80 atoms, 48 k-points, 6 steps) on 16 vCPUs (AMD EPYC), summing to 4.2 min.", "r²SCAN+U single point with band energies, 2 runs (20 atoms, 8×8×8 k-mesh, spin-polarised): 18 s (bands at 50 k-points) and 19 s (bands at 14 k-points) on 16 vCPUs (AMD EPYC).", "Together these used 3.3 vCPU-hours."]}}